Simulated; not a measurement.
{"formula": "CmIr3P", "space_group": "I4mm", "property": "Mössbauer parameters", "of": {"nucleus": "193Ir"}, "method": {"name": "r²SCAN", "program": "dft", "known_error": "These runs use the DFT code's usual PAW data, as the ground state did."}, "notes": ["The hyperfine field rests on the calculated magnetic order, leaves out its orbital and dipolar parts, which can be as large, and isn't given as a value. It has hardly been tested at this nucleus, and may be several times off.", "Spin–orbit coupling is left out, which can move the gradients at and beside Cm and Ir. In our tests it moved some heavy elements' by next to nothing, and Bi's in Bi₂Se₃ by over half.", "The gradients are those of the magnetic state, whose order, uneven filling of the orbitals or slight distortion can give a site a gradient or an asymmetry that the structure's symmetry forbids.", "The remaining notes are on the crystal's structure and ground state.", "Nearly all the compounds of Cm from which the hull is built are copies of like elements' compounds, so a missing competing phase is likelier than usual.", "r²SCAN can choose the wrong magnetic order in a metal."], "caution": "The crystal's structure or ground state is in some doubt; see the notes after the results.", "structure": {"cell": {"a": 3.996, "c": 10.562}, "sites": [["Cm", "2a", 0, 0, 0], ["Ir", "2a", 0, 0, 0.4194], ["Ir", "4b", 0, 0.5, 0.2452], ["P", "2a", 0, 0, 0.6308]], "relaxed_in": "r²SCAN", "starting_structure": "a guess, made by putting other elements into another crystal's structure, with its cell estimated from like compounds, by learned potentials and a fit to DFT's volumes"}, "values": {"sites": {"Ir1": {"isomer_shift_mm_per_s": 1.27, "quadrupole_splitting_mm_per_s": -1.93, "Vzz_1e21_V_per_m2": -12.5, "asymmetry": 0, "Vzz_axis": "along c (towards a neighbouring P)", "contact_hyperfine_field_T": null}, "Ir2": {"isomer_shift_mm_per_s": -0.18, "quadrupole_splitting_mm_per_s": 1.51, "Vzz_1e21_V_per_m2": 9.74, "asymmetry": 0.22, "Vzz_axis": "along c", "contact_hyperfine_field_T": null}}, "mean_isomer_shift_mm_per_s": 0.3}, "ground_state": {"method": "r²SCAN", "program": "dft", "energy_above_hull_meV_per_atom": 0, "magnetic_order": "ferromagnetic", "kind_of_order_is_decided_in_this_method": false}, "notes_on_the_results": {"notes": ["The parameters are for atoms at rest. Velocities are for the γ ray of 73 keV. The splitting has the sign of eQVzz, for the ground level's tabulated quadrupole moment Q of +751 mb (Stone, IAEA, INDC(NDS)-0833, 2021). A site's number counts its element's sites in the structure's order.", "At Ir1 the calculation gives a contact hyperfine field of −46.3 T, counted as positive along the crystal's net spin moment.", "At Ir2 the calculation gives a contact hyperfine field of −24.3 T, counted as positive along the crystal's net spin moment.", "By Löwdin's projections in the DFT code, Ir1's d orbitals hold 8.00 electrons, and dxy + dx²−y² − (dxz + dyz)/2 − dz² is +0.29, with z along the axis of Vzz; Ir2's d orbitals hold 8.05 electrons, and dxy + dx²−y² − (dxz + dyz)/2 − dz² is −0.16, with z along the axis of Vzz. These counts move charge from anions to cations, so they compare only between sites with like neighbours, and to about 0.03 electron. A positive imbalance makes Vzz more positive, but uneven p orbitals, which aren't counted, often outweigh it.", "The isomer shift is against Ir metal, from the density at the nucleus by a straight line that is fitted to the measured shifts of 7 sites. So few sites make the known error itself unsure, and five of them are complex ions, which we calculated in salts of our own choice.", "The remaining notes are on the crystal's structure and ground state.", "The magnetic order is undecided, since the lowest states are too close to rank with confidence."]}, "run_times": {"this_property": ["r²SCAN single point with electric field gradients (5 atoms, 5,400 k-points, spin-polarised): 2.6 min on 4 vCPUs (Intel Xeon).", "r²SCAN single point with electric field gradients on a coarser k-mesh as a check (5 atoms, 2,304 k-points, spin-polarised): 3.6 min on 4 vCPUs (Intel Xeon).", "r²SCAN single point (5 atoms, 1,176 k-points, spin-polarised): 44 s on 4 vCPUs (AMD EPYC).", "Together these used 28 vCPU-minutes."]}}